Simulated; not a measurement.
{"title": "Electromigration barriers: the Si vacancy on NiSi2(311)", "crystal": {"formula": "NiSi2", "structure": "fluorite", "space group": "Fm-3m (225)", "note": "Which defect holds an excess of Si is unsure. ", "r²SCAN conventional cell's edges in Å, and its angles": [5.386, 5.386, 5.386, 90.0, 90.0, 90.0]}, "face": "An ideal cut, bare and relaxed, with no search for a reconstruction or segregation. It has Si outermost. Of this plane's 3 ideal cuts it's the lowest in r²SCAN, at the exact composition. Those cuts are all between whole layers. A face with only part of its top layer wasn't among them, and can be lower.", "method": "Plane-wave PAW DFT, in a periodic slab of 85 atoms, 8.8 Å thick, with its lowest layers held, about 15 Å of vacuum and a dipole correction, at the perfect crystal's lattice at 0 K, with no spin–orbit coupling or zero-point energy. The learned potential PET-MAD proposed the starting structures, and gives none of the values. Structures and vibrations are r²SCAN's, without spin, with 0.25 eV of Gaussian smearing and k-points about 0.25 Å⁻¹ apart. Energies are single points on an interpolated mesh that is twice as fine, extrapolated from 0.15 eV of smearing to none, each with a search for lower electronic and magnetic states at 0.27 Å⁻¹. PBEsol and RPBE take those structures, scaled to their own volumes of the crystal. The smooth cutoff's middle is 480 eV in r²SCAN and 360 eV in the others.", "lab_check": "This method missed its lab check. The main method differed from 11 measured barriers of a metal's own adatom, on faces of Al, Cu, Ir, Rh and W, by 22% on average (9 too high), and gave no value for 1 more. Our limit for passing is 20%. Vacancies, formation energies and compounds' faces are unchecked.", "our_tests": "In r²SCAN, on pure metals, larger slabs moved 47 defects' easiest barriers on average by 5% of their mean size (0.29 eV at most, and 8 by over 10%), their formation energies by 10% (0.22 eV, and 22), and 39 activation energies by 4% (0.28 eV, and 7). Denser k-points moved barriers and activation energies by under 1% on average, and δD's prefactor by up to twofold. Compounds' faces weren't tested so. A search can miss a lower form or route. ", "about": "As this defect travels it carries 1 Si atom the other way. A migration barrier is the highest saddle of the lowest route found on which the defect advances without end, over the lowest form that has the same atoms, which needn't lie on that route. How much it carries depends on its number too, so the activation energy adds its formation energy, with atoms taken from or given to the bulk. That is an effective energy at 300 °C, with the chemical potentials that the bulk's single defects set at the exact composition. δD is its number per area in equilibrium, with its vibrations' entropy, times its diffusion coefficient and an atom's volume, on a terrace with no steps or thermal expansion. Neither δD nor the activation energy is given where it forms for under 0.15 eV in this slab, since a face with so cheap a defect wouldn't stay as it was cut. Rates are from classical harmonic transition-state theory, with the forms in equilibrium with each other, and are poor for barriers under about 0.15 eV. All methods use r²SCAN's vibrations of all the free atoms, in which any mode under 0.7 THz counts as that, but for a saddle's unstable one. Diffusion is that of a walk on the listed hops. A hop with no prefactor of its own takes that of r²SCAN's limiting one, and a form with no vibrations of its own takes the entropy of r²SCAN's lowest. The walk's count of parallel paths can be threefold off. The temperatures stand for a working chip, an accelerated test and the hottest step in making its wiring, at zero pressure. The current's force isn't calculated here. Lengths are in Å, volumes in Å³, charges in e and moments in μB. Bader charges are rough, and are left out where the program found their basins unstable.", "search": {"about": "The potential tried hops of near atoms of either element into an empty site, and of two in a chain where one alone fell back. The defect had to stay within about 5 Å across, with at most three further misplaced atoms or empty sites, and no deeper than 1.6 Å. That width left out its displaced neighbours. A second search, from another seed, went on from the first. It sought no saddle over 7 eV. r²SCAN screened the likely hops by single points, and refined the lowest routes by climbing-image elastic bands.", "on the potential": {"forms": 41, "elastic bands": 179}, "in r²SCAN": {"single points": 30, "relaxations": 4, "elastic bands": 5}}, "effective formation energy of its lowest form, eV": {"r²SCAN": 0.05, "PBEsol": 0.03, "RPBE": -0.09, "spread": "0.14 eV, or 238% of their mean size"}, "supercell": [[9.5214, -6.3158, 0.0], [9.5214, 6.3158, 0.0], [0.0, 0.0, 24.0]], "top layers of the clean face, in r²SCAN": {"Si": {"mean Bader charge": 0.23}, "Ni": {"mean Bader charge": -0.82}}, "forms, with energies over each method's lowest": [{"form": 1, "energy, eV": {"r²SCAN": 0.0, "PBEsol": 0.0, "RPBE": 0.0}, "in r²SCAN": {"parts": [{"part": "Si vacancy", "site's depth under the top": 0.0, "neighbours": {"Ni": "2 at 2.35", "Si": "1 at 2.52, 2 at 2.66"}, "neighbours in the perfect cell": {"Ni": "2 at 2.32", "Si": "2 at 2.60, 1 at 2.61"}, "neighbours' mean Bader charges": {"Ni": -0.72, "Si": 0.25}}], "structure": {"elements, in order": "Si25Ni10Si34Ni15", "positions": [[1.9043, 0.5742, 6.5], [11.4256, -1.1484, 7.312], [13.3299, -2.8708, 8.124], [11.4256, -4.5933, 8.936], [0.0, 0.0, 9.7479], [5.7128, 0.5742, 6.5], [15.2342, -1.1484, 7.312], [7.6171, 3.445, 8.124], [5.7128, 1.7225, 8.936], [3.8085, 0.0, 9.7479], [9.5214, 0.5742, 6.5], [9.5214, 5.1674, 7.312], [11.4256, 3.445, 8.124], [9.5214, 1.7225, 8.936], [7.6171, 0.0, 9.7479], [13.3299, 0.5742, 6.5], [3.8085, -1.1484, 7.312], [5.7128, -2.8708, 8.124], [13.3299, 1.7225, 8.936], [11.4256, 0.0, 9.7479], [17.1385, 0.5742, 6.5], [7.6171, -1.1484, 7.312], [9.5214, -2.8708, 8.124], [7.6171, -4.5933, 8.936], [15.2342, 0.0, 9.7479], [3.8085, 1.1483, 7.718], [11.4256, -2.2967, 9.3419], [7.6171, 1.1483, 7.718], [15.2342, -2.2967, 9.3419], [11.4256, 1.1483, 7.718], [9.5214, 4.0191, 9.3419], [15.2342, 1.1483, 7.718], [3.8085, -2.2967, 9.3419], [9.5214, -5.1675, 7.718], [7.6171, -2.2967, 9.3419], [13.3252, -1.7603, 10.5384], [11.4256, -3.5054, 11.3125], [3.7869, 1.0655, 12.2028], [13.2883, -0.7018, 12.9713], [11.4256, -2.4751, 13.946], [3.8291, 2.2697, 14.5618], [7.619, 4.5134, 10.6062], [5.7243, 2.8293, 11.3674], [7.6216, 1.0158, 12.2138], [17.1383, -0.7065, 12.9775], [15.163, -2.5308, 13.8927], [7.6, 2.0793, 14.6987], [5.7842, 0.4535, 15.2694], [11.4256, 4.5543, 10.5445], [9.5098, 2.8336, 11.3553], [11.4257, 1.077, 12.2028], [1.9039, -0.6482, 13.0674], [9.6037, 3.9203, 13.8905], [11.4266, 2.3149, 14.5818], [9.4603, 0.5173, 15.2845], [5.7109, -1.8024, 10.6062], [13.3413, 2.8334, 11.3554], [15.2296, 1.0155, 12.2133], [5.7132, -0.7068, 12.9769], [3.7269, -2.397, 13.8905], [15.2515, 2.0785, 14.6985], [13.3911, 0.5178, 15.2846], [9.5261, -1.7598, 10.5379], [7.6058, -3.4866, 11.367], [9.5429, -5.2496, 12.2027], [9.5627, -0.7016, 12.9716], [7.6883, -2.5304, 13.892], [9.5028, -4.0435, 14.5607], [17.0656, 0.4508, 15.27], [1.9042, 0.5092, 10.9524], [13.2957, -2.9576, 12.4523], [9.4599, 6.25, 14.1508], [5.7087, 0.5221, 10.9612], [7.6276, 3.2989, 12.629], [3.8698, -0.0685, 14.1495], [9.5264, 0.534, 10.9552], [11.4255, 3.3623, 12.4482], [7.6413, -0.2565, 14.0979], [13.3248, 0.5338, 10.955], [5.7028, -3.0175, 12.6285], [11.4257, -0.0493, 14.2078], [17.1427, 0.522, 10.9615], [9.5555, -2.9569, 12.4514], [15.2093, -0.2568, 14.0971]]}}}, {"form": 2, "energy, eV": {"r²SCAN": 0.54, "PBEsol": 0.51, "RPBE": 0.51}, "in r²SCAN": {"parts": [{"part": "Si vacancy", "site's depth under the top": 0.6}]}}, {"form": 3, "energy, eV": {"r²SCAN": 0.89, "PBEsol": 0.96, "RPBE": 0.81}, "in r²SCAN": {"parts": [{"part": "Si vacancy", "site's depth under the top": 0.6}, {"part": "Si vacancy", "site's depth under the top": 0.0}, {"part": "Si adatom", "height over the top": -0.24, "straight beneath": "Si, 4.4 down", "neighbours": {"Si": "1 at 2.41, 2 at 2.46", "Ni": "2 at 2.64, 1 at 2.66"}}], "the parts' distances from each other": [4.7, 2.44, 2.27]}}], "hops, with energies likewise": [{"hop": 1, "from form": 2, "to form": 1, "moves": ["Si goes 2.73 Å, from Si's site to Si's site"], "saddle, eV": {"r²SCAN": 0.89, "PBEsol": 0.75, "RPBE": 0.74}, "r²SCAN Vineyard prefactor from form 1, THz": 67.0}, {"hop": 2, "from form": 1, "to form": 3, "moves": ["Si goes 2.37 Å, from Si's site to off the sites"], "saddle, eV": {"r²SCAN": 1.15, "PBEsol": 1.21, "RPBE": 1.06}, "r²SCAN Vineyard prefactor from form 1, THz": 3.4}, {"hop": 3, "from form": 2, "to form": 3, "moves": ["Si goes 2.29 Å, from Si's site to off the sites"], "saddle, eV": {"r²SCAN": 1.19, "PBEsol": 1.18, "RPBE": 1.09}, "r²SCAN Vineyard prefactor from form 1, THz": 24.0}], "directions": {"along [0-11]": {"the hops in one period of r²SCAN's route, each in some orientation and sense": [1, 1], "limiting hop": {"r²SCAN": 1, "PBEsol": 1, "RPBE": 1}, "migration barrier, eV": {"r²SCAN": 0.89, "PBEsol": 0.75, "RPBE": 0.74, "spread": "0.15 eV, or 19% of their mean size"}, "rates": {"r²SCAN unstable mode, i THz": 1.8, "r²SCAN Vineyard prefactor from form 1, in the fixed cell, THz": 67.0, "log10 of the passages over one such saddle each way, per second, over the number of defects in the lowest form": {"100 °C": {"r²SCAN": 1.7, "PBEsol": 3.7, "RPBE": 3.8, "spread": 2.1}, "300 °C": {"r²SCAN": 6.0, "PBEsol": 7.2, "RPBE": 7.3, "spread": 1.3}, "400 °C": {"r²SCAN": 7.1, "PBEsol": 8.2, "RPBE": 8.3, "spread": 1.2}}}, "log10 of the defect's own diffusion coefficient at 300 °C, in cm²/s": {"r²SCAN": -9.2, "PBEsol": -7.9, "RPBE": -7.9}, "limiting saddle, in r²SCAN": {"moving atoms": [{"element": "Si", "off the straight line": 0.58, "neighbours": {"Ni": "1 at 2.33, 1 at 2.78", "Si": "1 at 2.43, 1 at 2.58, 1 at 2.88"}, "Bader charge": 0.21}], "structure": {"elements, in order": "Si25Ni10Si34Ni15", "positions": [[1.9043, 0.5742, 6.5], [11.4256, -1.1484, 7.312], [13.3299, -2.8708, 8.124], [11.4256, -4.5933, 8.936], [0.0, 0.0, 9.7479], [5.7128, 0.5742, 6.5], [15.2342, -1.1484, 7.312], [7.6171, 3.445, 8.124], [5.7128, 1.7225, 8.936], [3.8085, 0.0, 9.7479], [9.5214, 0.5742, 6.5], [9.5214, 5.1674, 7.312], [11.4256, 3.445, 8.124], [9.5214, 1.7225, 8.936], [7.6171, 0.0, 9.7479], [13.3299, 0.5742, 6.5], [3.8085, -1.1484, 7.312], [5.7128, -2.8708, 8.124], [13.3299, 1.7225, 8.936], [11.4256, 0.0, 9.7479], [17.1385, 0.5742, 6.5], [7.6171, -1.1484, 7.312], [9.5214, -2.8708, 8.124], [7.6171, -4.5933, 8.936], [15.2342, 0.0, 9.7479], [3.8085, 1.1483, 7.718], [11.4256, -2.2967, 9.3419], [7.6171, 1.1483, 7.718], [15.2342, -2.2967, 9.3419], [11.4256, 1.1483, 7.718], [9.5214, 4.0191, 9.3419], [15.2342, 1.1483, 7.718], [3.8085, -2.2967, 9.3419], [9.5214, -5.1675, 7.718], [7.6171, -2.2967, 9.3419], [13.3241, -1.7649, 10.5583], [11.4097, -3.4937, 11.3609], [3.8048, 1.0855, 12.2277], [13.3458, -0.6916, 12.9932], [11.4092, -2.4159, 13.8059], [1.9346, 0.5406, 15.2077], [7.6209, 4.5376, 10.5661], [5.6984, 2.8262, 11.3831], [7.6072, 1.0531, 12.1682], [17.1675, -0.699, 12.9772], [15.1953, -2.5418, 13.8449], [7.7877, 2.1713, 14.5993], [5.4941, 1.4357, 14.9313], [11.4279, 4.5456, 10.5611], [9.5437, 2.8346, 11.349], [11.4347, 1.0785, 12.2], [1.9717, -0.6586, 12.9832], [9.5706, 3.8867, 13.8913], [11.4512, 2.2528, 14.6495], [9.549, 0.5169, 15.2877], [5.711, -1.7755, 10.5681], [13.3309, 2.8344, 11.3456], [15.2433, 1.0404, 12.205], [5.7256, -0.6785, 12.9968], [3.833, -2.4049, 13.9324], [15.249, 2.209, 14.6084], [13.3738, 0.5847, 15.2436], [9.5157, -1.7777, 10.5588], [7.6006, -3.4852, 11.3456], [9.5207, -5.263, 12.1972], [9.5534, -0.6932, 12.9898], [7.5974, -2.4309, 13.8937], [9.5988, -4.1007, 14.6233], [17.1833, 0.6216, 15.238], [1.9014, 0.524, 10.9455], [13.2881, -2.9364, 12.5134], [9.5493, 6.1656, 14.1361], [5.7062, 0.5254, 10.9373], [7.6504, 3.3423, 12.5339], [3.8739, -0.0563, 14.1761], [9.5299, 0.5242, 10.9599], [11.448, 3.3651, 12.5283], [7.6454, -0.1135, 14.1005], [13.3343, 0.5344, 10.9575], [5.6983, -2.9902, 12.5117], [11.4499, -0.0871, 14.1507], [17.1381, 0.5258, 10.9509], [9.4815, -2.9704, 12.5203], [15.2762, -0.1748, 14.1457]]}}}, "across [0-11]": {"the hops in one period of r²SCAN's route, each in some orientation and sense": [3, 2, 1], "limiting hop": {"r²SCAN": 3, "PBEsol": 2, "RPBE": 3}, "migration barrier, eV": {"r²SCAN": 1.19, "PBEsol": 1.21, "RPBE": 1.09, "spread": "0.12 eV, or 10% of their mean size"}, "rates": {"r²SCAN unstable mode, i THz": 4.1, "r²SCAN Vineyard prefactor from form 1, in the fixed cell, THz": 24.0, "prefactor in a method with another limiting hop or lowest form, from r²SCAN's vibrations of those, as used, THz": {"PBEsol": 3.4}, "log10 of the passages over one such saddle each way, per second, over the number of defects in the lowest form": {"100 °C": {"r²SCAN": -2.6, "PBEsol": -3.9, "RPBE": -1.4, "spread": 2.5}, "300 °C": {"r²SCAN": 3.0, "PBEsol": 1.9, "RPBE": 3.8, "spread": 1.9}, "400 °C": {"r²SCAN": 4.5, "PBEsol": 3.4, "RPBE": 5.2, "spread": 1.8}}}, "log10 of the defect's own diffusion coefficient at 300 °C, in cm²/s": {"r²SCAN": -12.1, "PBEsol": -12.6, "RPBE": -11.3}, "limiting saddle, in r²SCAN": {"moving atoms": [{"element": "Si", "off the straight line": 0.17, "neighbours": {"Ni": "2 at 2.32", "Si": "1 at 2.41, 2 at 2.90"}, "Bader charge": 0.35}], "structure": {"elements, in order": "Si25Ni10Si34Ni15", "positions": [[1.9043, 0.5742, 6.5], [11.4256, -1.1484, 7.312], [13.3299, -2.8708, 8.124], [11.4256, -4.5933, 8.936], [0.0, 0.0, 9.7479], [5.7128, 0.5742, 6.5], [15.2342, -1.1484, 7.312], [7.6171, 3.445, 8.124], [5.7128, 1.7225, 8.936], [3.8085, 0.0, 9.7479], [9.5214, 0.5742, 6.5], [9.5214, 5.1674, 7.312], [11.4256, 3.445, 8.124], [9.5214, 1.7225, 8.936], [7.6171, 0.0, 9.7479], [13.3299, 0.5742, 6.5], [3.8085, -1.1484, 7.312], [5.7128, -2.8708, 8.124], [13.3299, 1.7225, 8.936], [11.4256, 0.0, 9.7479], [17.1385, 0.5742, 6.5], [7.6171, -1.1484, 7.312], [9.5214, -2.8708, 8.124], [7.6171, -4.5933, 8.936], [15.2342, 0.0, 9.7479], [3.8085, 1.1483, 7.718], [11.4256, -2.2967, 9.3419], [7.6171, 1.1483, 7.718], [15.2342, -2.2967, 9.3419], [11.4256, 1.1483, 7.718], [9.5214, 4.0191, 9.3419], [15.2342, 1.1483, 7.718], [3.8085, -2.2967, 9.3419], [9.5214, -5.1675, 7.718], [7.6171, -2.2967, 9.3419], [13.3299, -1.7899, 10.5804], [11.4446, -3.4866, 11.3992], [3.8085, 1.0814, 12.3114], [13.3299, -0.5878, 12.8959], [11.3927, -2.4544, 13.8828], [1.9247, 0.3827, 15.1925], [7.6212, 4.5141, 10.5834], [5.6939, 2.8291, 11.3992], [7.606, 1.0233, 12.2055], [17.1125, -0.7174, 13.0046], [15.2672, -2.4544, 13.8827], [7.533, 2.1349, 14.644], [5.6924, 0.3827, 15.1924], [11.431, 4.5561, 10.5403], [9.523, 2.8167, 11.3337], [11.4188, 1.0557, 12.2145], [1.9328, -0.727, 12.9306], [9.5898, 3.7876, 13.908], [11.4106, 2.267, 14.5648], [9.421, 0.4884, 15.2921], [5.7075, -1.7597, 10.5404], [13.3299, 2.826, 11.3126], [15.241, 1.0556, 12.2146], [5.6842, -0.7271, 12.9306], [3.8086, -2.564, 13.9848], [15.2492, 2.2669, 14.5649], [13.3297, -0.819, 15.2906], [9.5173, -1.8016, 10.5834], [7.6155, -3.4991, 11.3337], [9.5325, -5.2924, 12.2055], [9.5473, -0.7174, 13.0046], [7.5488, -2.5283, 13.9082], [9.6054, -4.1807, 14.644], [17.2387, 0.4882, 15.2921], [1.916, 0.5442, 10.9441], [13.3299, -2.9043, 12.6113], [9.5409, 6.082, 14.1086], [5.7011, 0.5441, 10.9441], [7.66, 3.3094, 12.5563], [3.8085, -0.2446, 14.1663], [9.526, 0.5043, 10.9681], [11.4423, 3.3261, 12.4428], [7.5975, -0.2338, 14.1086], [13.3299, 0.5325, 10.9375], [5.6963, -2.9897, 12.4429], [11.4058, -0.0793, 14.2182], [17.1338, 0.5043, 10.9681], [9.4786, -3.0063, 12.5563], [15.2539, -0.0796, 14.2182]]}}}}, "for reference, copper's vacancy on (111), calculated alike": {"migration barrier, eV": {"r²SCAN": 0.74, "PBEsol": 0.75, "RPBE": 0.63}, "activation energy, with its formation, eV": {"r²SCAN": 1.61, "PBEsol": 1.68, "RPBE": 1.35}}, "doubts": ["In r²SCAN the Ni vacancy on (311) forms for under 0.15 eV, so in equilibrium this face wouldn't stay as it was cut.", "In r²SCAN the Si vacancy on (311) forms for under 0.15 eV, so in equilibrium this face wouldn't stay as it was cut.", "Some of these results are doubtful; see the notes after them."], "notes_on_the_results": {"doubts": ["On the potential it also had a lower form that was too wide, deep or tangled to be followed.", "In r²SCAN the Si adatom on (311) forms for under 0.15 eV, so in equilibrium this face wouldn't stay as it was cut."]}, "run_times": ["r²SCAN relaxation of the crystal, and its stresses in each functional, in the DFT code (3 atoms): 18 s on 16 vCPUs (AMD EPYC).", "r²SCAN relaxation of the clean face in the DFT code (17 atoms): 28 s on 16 vCPUs (Intel Xeon).", "r²SCAN relaxation, 5 runs (84 to 85 atoms): 33 to 230 s each on 16 vCPUs (AMD EPYC, Intel Xeon).", "r²SCAN single point, with a search for lower electronic states, in the DFT code (85 atoms): 26 s on one H100.", "PBEsol single point, with a search for lower electronic states, in the DFT code (85 atoms): 33 s on one H100.", "RPBE single point, with a search for lower electronic states, in the DFT code (85 atoms): 14 s on one H100.", "r²SCAN vibrations in the DFT code (85 atoms): 64 s on one H100.", "search for forms and paths on a learned potential (84 atoms): 2,038 s on 16 vCPUs (AMD EPYC).", "r²SCAN single points on proposed structures in the DFT code, 5 runs (84 atoms): 211 to 377 s each on 16 vCPUs (AMD EPYC, Intel Xeon).", "r²SCAN climbing-image elastic band in the DFT code, 5 runs (84 atoms): 565 to 1,110 s each on 16 vCPUs (AMD EPYC, Intel Xeon).", "r²SCAN single point, with a search for lower electronic states, in the DFT code, 6 runs (84 atoms): 409 to 877 s each on 16 vCPUs (AMD EPYC, Intel Xeon).", "PBEsol single point, with a search for lower electronic states, in the DFT code, 6 runs (84 atoms): 93 to 265 s each on 16 vCPUs (AMD EPYC, Intel Xeon).", "RPBE single point, with a search for lower electronic states, in the DFT code, 6 runs (84 atoms): 108 to 290 s each on 16 vCPUs (AMD EPYC, Intel Xeon).", "r²SCAN vibrations, for some of the atoms, in the DFT code, 10 runs (84 atoms): 3,183 to 9,059 s each on 16 vCPUs (AMD EPYC, Intel Xeon).", "search for forms and paths on a learned potential (84 atoms): 1,229 s on 32 vCPUs (AMD EPYC).", "r²SCAN single points on proposed structures in the DFT code (84 atoms): 22 s on one H100."]}